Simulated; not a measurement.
{"property": "binding energies and charge levels of a defect pair", "host": "α-Al₂O₃", "formula": "Al2O3", "space_group": "R-3c", "defect": "F on a site of O next to Zn on a site of Al", "symbol": "F_O–Zn_Al", "method": "The defects' values and the gaps are calculated by DFT, and not measured. The main ones are the hybrid HSE06's, with PBE0's and r²SCAN's beside them where those were obtained. The program is the DFT code, a plane-wave PAW code, at 420 eV, with one mean-value k-point in each supercell. In every functional the cell is held at r²SCAN's lattice, and the host's sites and the distances between them are r²SCAN's. At each charge r²SCAN relaxed many starts in the small cell (sites, bonds made or broken, spins and random moves), and the best of those in the main cell. HSE06 then relaxed the best few at the charges that might be stable, with further starts where a carrier might settle on one atom. PBE0, whose gap is wider, relaxed HSE06's lowest states again. Charged cells have Kumagai and Oba's correction (Phys. Rev. B 89, 195205), by our own code, with the static permittivity. Band edges are the perfect crystal's in the same functional, a hybrid's from a coarse mesh plus r²SCAN's change to a fine one, and they aren't shifted to the measured gap. As a check of the size, r²SCAN's lowest structures were relaxed again in the large cell. There is no spin–orbit coupling, dispersion term or vibrational energy. Each run's spin is collinear and fixed. Open shells with no net spin were tried only on dangling bonds in a covalent crystal, or where some moments had turned over by themselves. Holes on separate anions were mostly tried only with parallel spins, so their net spin is undecided.", "known_error": "Against 60 measured levels of pairs, most of them in Si and none a deep one in an oxide, this method's HSE06 missed by 0.09 eV on average and by at most 0.42, so close levels or spins may be in the wrong order, and 14 of the 60 came out metastable or at or beyond a band's edge. Against 18 measured binding energies HSE06 missed by 0.21 eV on average and by at most 0.74, nearly always binding too strongly. Other functionals' values weren't checked against measurements. Levels in wide-gap oxides and nitrides are probably less sure, since they move with the share of exact exchange. The large cell moved about 95% of r²SCAN's levels and bindings by 0.09 eV or less, though it tends to move a layered host's further. Searching 61 defects again, with three times the random moves, found a lower state in HSE06 for 5 of them, by 0.2 to 0.5 eV, and at 7 of 183 stable charges.", "definitions": "The two parts are nearest neighbours of their kinds of site, and an interstitial lies beside its partner or on an atom beside it. A binding energy is the separate parts' energy less the pair's, so it's positive where they attract. At a fixed charge the parts share it in the cheapest way that their counted states allow, which may leave a hole (h⁺) or an electron (e⁻) to the crystal. At a given Fermi level each has its own stable charge, and electrons come and go at that level. A neutral defect is the lowest of its neutral state and its charged ones with their carriers given to the crystal, at the band's edge or self-trapped. Each charge has the lowest sites, shape and spin that were found for it, so a level may join states on unlike sites. Levels are thermodynamic. Stable charges, structures and unlabelled values are HSE06's. A level at or just beyond an edge is of a localised state, and may lie inside the real gap, above all where HSE06's is too narrow. Another functional's values are for the same charges, from its own valence band, and may lie outside its own gap. They're left out where no such state was obtained in it, or its lowest isn't counted. A state isn't counted if a carrier has over 30% of its weight spread on the far half of the atoms, so shallow, hydrogen-like levels are missing, and such a donor or acceptor shows as charged across the gap. Nor is one in which the host breaks down at an extreme charge, by joining its anions with more holes than the parts bring or by further atoms leaving their sites, though most that have a milder charge's shape do count, as do most pairs with v_O at +2. Such states weren't searched in full. A state's energy is its cell's less the perfect cell's, with its electrons exchanged at the valence band's top and no reservoir for its atoms. Its nearest atoms are in Å from its middle. An atom's moment is the spin in its share of the cell, which can be a neighbour's dangling bond's. A small v is a vacancy.", "notes_with_values_in_HSE06_unless_they_name_another_method": [], "band_gap_eV": {"HSE06": 8.11, "PBE0": 8.86, "r2SCAN": 7.14}, "binding_energies": {"at_fixed_charge": [{"reaction": "F_O(+1) + Zn_Al(0) → F_O–Zn_Al(+1)", "binding_eV": {"HSE06": 0.39, "PBE0": 0.41, "r2SCAN": 0.37, "r2SCAN_in_the_large_cell": 0.38}}, {"reaction": "F_O(+1) + Zn_Al(-1) → F_O–Zn_Al(0)", "binding_eV": {"HSE06": 0.86, "PBE0": 0.85, "r2SCAN": 0.86, "r2SCAN_in_the_large_cell": 0.86}}, {"reaction": "F_O(-1) + Zn_Al(-1) → F_O–Zn_Al(-2)", "binding_eV": {"HSE06": 0.89, "PBE0": 0.89, "r2SCAN": 1.0, "r2SCAN_in_the_large_cell": 0.98}}], "by_fermi_level_in_HSE06": [{"fermi_level": "the valence band's top", "reaction": "F_O(+1) + Zn_Al(+1) + e⁻ → F_O–Zn_Al(+1)", "binding_eV": {"HSE06": -0.17}}, {"fermi_level": "mid-gap", "reaction": "F_O(+1) + Zn_Al(-1) → F_O–Zn_Al(0)", "binding_eV": {"HSE06": 0.86}}, {"fermi_level": "the conduction band's bottom", "reaction": "F_O(-1) + Zn_Al(-1) → F_O–Zn_Al(-2)", "binding_eV": {"HSE06": 0.89}}], "between_neutral_defects_in_HSE06": {"binding_eV": {"HSE06": 7.88}, "with_their_carriers_in_the_crystal": []}, "further_apart_in_r2SCAN": {"charge": 0, "about": "Some pairings beyond nearest neighbours, on the nearest pair's kinds of site, each relaxed once at its spin, with no search. A negative energy means that it's bound more strongly.", "pairings": [{"sites_apart_Å": 3.22, "energy_above_the_nearest_pair_eV": {"r2SCAN": 0.46}}, {"sites_apart_Å": 3.43, "energy_above_the_nearest_pair_eV": {"r2SCAN": 0.49}}, {"sites_apart_Å": 3.56, "energy_above_the_nearest_pair_eV": {"r2SCAN": 0.48}}, {"sites_apart_Å": 3.86, "energy_above_the_nearest_pair_eV": {"r2SCAN": 0.34}}, {"sites_apart_Å": 4.16, "energy_above_the_nearest_pair_eV": {"r2SCAN": 0.32}}, {"sites_apart_Å": 4.33, "energy_above_the_nearest_pair_eV": {"r2SCAN": 0.44}}]}}, "stable_charges_in_HSE06": [1, 0, -2], "charge_transition_levels": [{"transition": "(+1/0)", "above_valence_band_eV": {"HSE06": 0.55, "PBE0": 0.93, "r2SCAN": 0.27, "r2SCAN_in_the_large_cell": 0.28}, "below_conduction_band_in_HSE06_eV": 7.55}, {"transition": "(0/-2)", "above_valence_band_eV": {"HSE06": 7.51, "PBE0": 7.89, "r2SCAN": 6.71, "r2SCAN_in_the_large_cell": 6.73}, "below_conduction_band_in_HSE06_eV": 0.6}], "levels_of_metastable_charges_between": [{"transition": "(-1/-2)", "above_valence_band_eV": {"HSE06": 6.56}, "below_conduction_band_in_HSE06_eV": 1.55}], "parts_alone": {"F_O": {"stable_charges_in_HSE06": [1, -1], "charge_transition_levels": [{"transition": "(+1/-1)", "above_valence_band_eV": {"HSE06": 7.52, "PBE0": 7.9, "r2SCAN": 6.78, "r2SCAN_in_the_large_cell": 6.79}, "below_conduction_band_in_HSE06_eV": 0.59}], "levels_of_metastable_charges_between": [{"transition": "(+1/0)", "above_valence_band_eV": {"HSE06": 8.04, "PBE0": 8.44, "r2SCAN": 7.26, "r2SCAN_in_the_large_cell": 7.25}, "below_conduction_band_in_HSE06_eV": 0.06}, {"transition": "(0/-1)", "above_valence_band_eV": {"HSE06": 7.0, "PBE0": 7.37, "r2SCAN": 6.31, "r2SCAN_in_the_large_cell": 6.32}, "below_conduction_band_in_HSE06_eV": 1.11}]}, "Zn_Al": {"stable_charges_in_HSE06": [1, 0, -1], "charge_transition_levels": [{"transition": "(+1/0)", "above_valence_band_eV": {"HSE06": 0.56, "PBE0": 0.92, "r2SCAN": 0.24, "r2SCAN_in_the_large_cell": 0.25}, "below_conduction_band_in_HSE06_eV": 7.55}, {"transition": "(0/-1)", "above_valence_band_eV": {"HSE06": 1.02, "PBE0": 1.38, "r2SCAN": 0.76, "r2SCAN_in_the_large_cell": 0.77}, "below_conduction_band_in_HSE06_eV": 7.09}]}}, "states": [{"method": "HSE06", "charge": 2, "stable_for_fermi_levels_eV": null, "net_spin_μB": 2, "structure": "One F lies on a 4-fold site of O, with 3 Al at 1.91 to 2.19 Å and 1 Zn at 2.23 Å. One Zn lies on a 6-fold site of Al, with 5 O at 1.91 to 2.05 Å and 1 F at 2.23 Å. Those two atoms are 2.23 Å apart. Its largest moments, in μB, are 0.44 on O, 0.35 on O, 0.28 on O, 0.21 on O, 0.16 on O and 0.15 on O.", "energy_eV": {"HSE06": -3018.419}, "of_which_Kumagai_Oba_correction_eV": 0.696}, {"method": "HSE06", "charge": 1, "stable_for_fermi_levels_eV": [0.0, 0.55], "net_spin_μB": 1, "structure": "One F lies on a 4-fold site of O, with 3 Al at 1.89 to 2.18 Å and 1 Zn at 2.35 Å. One Zn lies 0.32 Å from a 6-fold site of Al, with 5 O at 1.88 to 2.40 Å and 1 F at 2.35 Å. Those two atoms are 2.35 Å apart. Its largest moments, in μB, are 0.70 on O.", "energy_eV": {"HSE06": -3018.5}, "of_which_Kumagai_Oba_correction_eV": 0.194, "nearest_atoms": ["F 0.82 -0.02 0.85", "Zn -0.82 0.02 -0.85", "O -2.62 0.07 -1.39", "O 0.24 1.48 -1.40", "Al 1.65 -1.48 1.71", "O -0.01 -1.62 -1.36", "Al 1.66 1.44 -0.13", "O -1.51 1.16 0.86", "Al -0.89 0.01 2.21", "O -1.53 -1.40 0.95", "O 0.12 -1.38 2.92", "O 2.31 -0.16 2.97"], "next_state_found": {"method": "HSE06", "higher_by_eV": {"HSE06": 0.03}, "net_spin_μB": 1, "structure": "One F lies on a 4-fold site of O, with 3 Al at 1.90 to 2.18 Å and 1 Zn at 2.29 Å. One Zn lies on a 6-fold site of Al, with 5 O at 1.91 to 2.09 Å and 1 F at 2.29 Å. Those two atoms are 2.29 Å apart. Its largest moments, in μB, are 0.27 on O, 0.18 on O, 0.16 on O, 0.14 on O and 0.12 on Zn."}}, {"method": "HSE06", "charge": 0, "stable_for_fermi_levels_eV": [0.55, 7.51], "net_spin_μB": 0, "structure": "One F lies on a 4-fold site of O, with 3 Al at 1.89 to 2.15 Å and 1 Zn at 2.36 Å. One Zn lies on a 6-fold site of Al, with 5 O at 1.89 to 2.22 Å and 1 F at 2.36 Å. Those two atoms are 2.36 Å apart.", "energy_eV": {"HSE06": -3017.948}, "of_which_Kumagai_Oba_correction_eV": 0, "nearest_atoms": ["F 0.85 0.00 0.82", "Zn -0.85 0.00 -0.82", "O -2.62 0.11 -1.45", "Al 1.66 -1.47 1.68", "O 0.01 -1.61 -1.42", "O 0.24 1.47 -1.43", "Al 1.65 1.45 -0.17", "Al -0.89 -0.02 2.09", "O -1.52 1.25 0.83", "O -1.50 -1.31 0.85", "O 2.33 -0.14 2.93", "O 0.15 -1.37 2.91"], "next_state_found": {"method": "HSE06", "higher_by_eV": {"HSE06": 0.19}, "net_spin_μB": 0, "structure": "One F lies on a 4-fold site of O, with 3 Al at 1.86 to 2.15 Å and 1 Zn at 2.08 Å. One Zn lies on a 6-fold site of Al, with 5 O at 1.92 to 2.15 Å and 1 F at 2.08 Å. Those two atoms are 2.08 Å apart."}}, {"method": "HSE06", "charge": -1, "stable_for_fermi_levels_eV": null, "net_spin_μB": 1, "structure": "One F lies 0.76 Å from a 4-fold site of O, with 2 Al at 1.74 to 2.10 Å and 1 Zn at 2.06 Å. One Zn lies 0.34 Å from a 6-fold site of Al, with 5 O at 1.93 to 2.36 Å and 1 F at 2.06 Å. Those two atoms are 2.06 Å apart. Its largest moments, in μB, are 0.22 on Zn, 0.18 on Al and 0.16 on F.", "energy_eV": {"HSE06": -3009.495}, "of_which_Kumagai_Oba_correction_eV": 0.129}, {"method": "HSE06", "charge": -2, "stable_for_fermi_levels_eV": [7.51, 8.11], "net_spin_μB": 0, "structure": "One F lies between the sites, with 3 Al at 1.77 to 2.29 Å, 3 O at 2.16 to 2.29 Å and 1 Zn at 2.17 Å. One Zn lies 0.89 Å from a 6-fold site of Al, with 3 O at 1.98 to 2.53 Å and 1 F at 2.17 Å. A 4-fold site of O is empty, 1.35 Å from the F and 1.28 Å from the Zn. Those two atoms are 2.17 Å apart.", "energy_eV": {"HSE06": -3002.937}, "of_which_Kumagai_Oba_correction_eV": 0.563, "nearest_atoms": ["F 0.16 0.98 0.53", "Zn 0.24 -1.05 -0.25", "Al 0.55 1.51 -1.11", "Al -1.79 0.01 -1.59", "O -0.29 -2.95 -0.34", "Al -1.86 0.05 1.08", "O 2.25 -1.15 -0.33", "O -1.28 1.60 2.03", "Al 0.50 1.42 2.66", "O 1.44 -0.02 2.13", "O -0.24 3.06 -0.33", "O 2.28 1.38 -0.36", "O -2.54 1.32 -0.25", "O -1.00 -1.27 1.95"]}, {"method": "HSE06", "charge": -3, "stable_for_fermi_levels_eV": null, "net_spin_μB": 1, "structure": "One F lies between the sites, with 2 Al at 1.79 to 1.91 Å, 4 O at 2.18 to 2.26 Å and 1 Zn at 2.24 Å. One Zn lies 0.97 Å from a 6-fold site of Al, with 3 O at 2.07 to 2.67 Å, 1 F at 2.24 Å and 3 Al at 2.52 to 2.57 Å. A 4-fold site of O is empty, 1.65 Å from the F and 1.10 Å from the Zn. Those two atoms are 2.24 Å apart. Its largest moments, in μB, are 0.23 on Al, 0.20 on Zn and 0.16 on Al.", "energy_eV": {"HSE06": -2994.241}, "of_which_Kumagai_Oba_correction_eV": 1.327}, {"method": "HSE06", "charge": -4, "stable_for_fermi_levels_eV": null, "net_spin_μB": 0, "structure": "One F lies between the sites, with 2 Al at 1.76 to 2.08 Å, 1 Zn at 2.17 Å and 4 O at 2.23 to 2.26 Å. One Zn lies between the sites, with 3 O at 2.07 to 2.68 Å, 1 F at 2.17 Å and 4 Al at 2.42 to 2.54 Å. A 6-fold site of Al is empty, 2.40 Å from the F and 1.06 Å from the Zn. A 4-fold site of O is empty, 1.54 Å from the F and 1.05 Å from the Zn. The two empty sites are 1.86 Å apart. Those two atoms are 2.17 Å apart. Of the host's other atoms, these have drawn apart: O–Al from 1.97 to 2.62 Å and Al–O from 1.97 to 2.58 Å.", "energy_eV": {"HSE06": -2985.628}, "of_which_Kumagai_Oba_correction_eV": 2.342}], "search": {"charges_tried": [-4, -3, -2, -1, 0, 1, 2], "r2SCAN_relaxations_in_the_small_cell": 398, "r2SCAN_relaxations_in_the_main_cell": 39, "HSE06_relaxations": 22}, "host_crystal": {"lattice": "relaxed in r²SCAN", "primitive_cell_Å": ["-4.7587 0.0000 0.0000", "2.3794 -4.1212 0.0000", "-2.3794 1.3737 4.3315"], "atoms_Å": ["Al -4.7587 0.0000 1.9243", "Al 0.0000 -2.7474 2.4072", "Al -2.3794 -1.3737 0.2415", "Al -2.3794 -1.3737 4.0901", "O -3.3008 0.0000 3.2487", "O -1.4579 -2.7474 1.0829", "O -3.1083 -2.8586 3.2487", "O -1.6504 0.1112 1.0829", "O -0.7289 -1.2626 3.2487", "O -4.0298 -1.4849 1.0829"], "static_permittivity_in_r2SCAN_xx_yy_zz": [9.3, 9.3, 11.3], "supercells": {"small": {"atoms": 80, "nearest_image_Å": 9.5}, "main": {"atoms": 190, "nearest_image_Å": 12.7, "matrix": [[-2, -3, -1], [0, 2, -1], [3, 0, -1]], "k_point": [0.23, -0.23, -0.25]}, "large": {"atoms": 380, "nearest_image_Å": 16.1}}}, "run_times": ["search of many r²SCAN relaxations, four at a time, in the small cell, 10 runs (80 atoms): 492 to 1,021 s each on 16 vCPUs (AMD EPYC).", "r²SCAN relaxation, in the main cell, 46 runs: 32 to 244 s each on 8 vCPUs (AMD EPYC, Intel Xeon).", "HSE06 band edges, in the primitive cell (10 atoms): 9 s on 32 vCPUs (AMD EPYC).", "r²SCAN band edges, in the primitive cell, 2 runs (10 atoms): 8 to 29 s each on 32 vCPUs (AMD EPYC).", "HSE06 relaxation, in the main cell, 23 runs: 5 to 22 s each on one H100.", "r²SCAN relaxation, in the large cell: 32 s on 32 vCPUs (AMD EPYC).", "r²SCAN relaxation, in the large cell, 4 runs: 5 to 8 s each on one H100.", "PBE0 relaxation, in the main cell, 5 runs: 5 to 10 s each on one H100.", "PBE0 band edges, in the primitive cell (10 atoms): 10 s on 32 vCPUs (AMD EPYC)."]}